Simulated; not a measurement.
{"formula": "RuPd2Pt9", "space_group": "P4/mmm", "property": "magnetic ground state among collinear orders", "method": {"name": "r²SCAN", "program": "dft", "known_error": "On metals with no moment on V to Ni or in an f shell in our tests, it told rightly whether a magnet has a net moment or is an antiferromagnet in 4 of 7, gave moments to 7 of 18 that have no magnetic order, and made weak magnets' moments several times too large. Its competing phases and elements may have used any of our builds. Put on one zero, their energies agreed within 0.13 meV per atom in nine of ten, but about one magnetic run in fifty ended in another state."}, "notes": ["The moments are spins alone, and a site's is that within a sphere whose radius is about 0.4 of its atom's shortest bond.", "A label such as Pt2 counts that element's sites, in the structure's order.", "The values with spin–orbit coupling rest on a further run, with no atom moved and the spins started along c. All the others leave it out.", "The magnetic orders were compared without spin–orbit coupling, which is strong on Ru, and can change which is lowest.", "r²SCAN can give a metal moments that are too large, or that the real one lacks, and can choose the wrong order."], "caution": "Some of these results are doubtful; see the notes after them.", "values": {"magnetic_order": "antiferromagnetic", "kind_of_order_is_decided_in_this_method": true, "net_moment_μB_per_formula_unit": 0.0, "site_moments_μB": {"Ru": [1.77, -1.77], "Pt2": [0.05, -0.05, 0.0], "Pt4": [0.08, -0.08, 0.0]}, "with_spin_orbit": {"sizes_of_spin_moments_μB": {"Ru": 1.54}}, "without_it_on_the_same_k_points": {"sizes_of_spin_moments_μB": {"Ru": 1.79}}, "list_of_orders": [{"order": "the ground state's order (spins opposed in half of the Ru–Ru pairs at 3.93 Å and none at 11.79 Å)", "energy_meV_per_magnetic_atom": -46}, {"order": "spins opposed in half of the Ru–Ru pairs at 3.93 Å and all at 11.79 Å", "energy_meV_per_magnetic_atom": -44}, {"order": "spins opposed in none of the Ru–Ru pairs at 3.93 Å and all at 11.79 Å", "energy_meV_per_magnetic_atom": -7.0}, {"order": "parallel spins", "energy_meV_per_magnetic_atom": 0}, {"order": "spins opposed in all of the Ru–Ru pairs at 3.93 Å and none at 11.79 Å (1.0 μB on Ru)", "energy_meV_per_magnetic_atom": 40}]}, "structure": {"cell": {"a": 3.923, "c": 11.784}, "sites": [["Ru", "1a", 0, 0, 0], ["Pd", "2g", 0, 0, 0.3313], ["Pt", "1c", 0.5, 0.5, 0], ["Pt", "2e", 0, 0.5, 0.5], ["Pt", "2h", 0.5, 0.5, 0.333], ["Pt", "4i", 0, 0.5, 0.1636]], "relaxed_in": "r²SCAN", "starting_structure": "a calculated one from the Alexandria database"}, "ground_state": {"method": "r²SCAN", "program": "dft", "energy_above_hull_meV_per_atom": 9}, "notes_on_the_results": {"notes": ["By their coarse meshes of k-points, the list's energies can be several meV off.", "Spins are opposed in half of the Ru–Ru pairs at 3.92 Å and in all at 5.55 Å. The spins form alternating (100) layers, 3.9 Å apart.", "This is the lowest state found from eight collinear starts. The list's distances and energies, per Ru, are from rougher runs with fewer k-points, on the structure relaxed from parallel spins. With the two compared states relaxed and with the full k-points, this state lies 77 meV per Ru below parallel spins. The list leaves out further states, from +40 up."]}}